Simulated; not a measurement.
{"formula": "Nb5Ga", "space_group": "Cmmm", "property": "optical response and colour of a metal", "method": {"name": "r²SCAN", "program": "dft", "known_error": "In our tests on 21 metals, its reflectance near 633 nm missed the measured one by 4 percentage points in the median, but by 19 to 28 in copper, TiN and AuAl₂, and in an earlier test by 38 in VN."}, "notes": ["The spectrum is that of independent particles, without local fields or spin–orbit coupling. The free electrons' damping isn't calculated, but taken as 0.1 eV. The transitions between bands are smeared by 0.1 eV, and their lifetimes, which would smooth peaks and dips, are left out.", "A reflectance is a flat surface's at normal incidence, and the colour is that of its mirror reflection in daylight. They and ε are means over polarisations. The film is free-standing and has that mean ε, and the sunlight is AM1.5G. The sphere is far smaller than the wavelength, and a value for a range is a mean over photon energy. The dip is the lowest clear local minimum from 390 to 750 nm, and its place is only rough.", "The lowest plasmon is taken as the first energy at which ε₁ rises through zero with an ε₂ under 2, or under 5 if that zero is sharp. The strongest peak of energy loss can lie far higher. Over 8 eV ε₁ often grazes zero, so the plasmon can be many eV wide, and another zero could have counted. Its energy hasn't been tested against measurement."], "values": {"unscreened_plasma_energy_of_free_electrons_eV": 4.61, "least_unscreened_plasma_energy_over_polarisations_eV": 3.79, "polarisation_of_plasmon_and_onset": "along c", "lowest_plasmon_eV": 20.9, "interband_onset_eV": null, "reflectance_percent": {"450 nm": 54, "550 nm": 60, "633 nm": 63, "650 nm": 64}, "permittivity_at_633_nm": {"ε1": -5.7, "ε2": 28}, "dip_in_reflectance": {"wavelength_nm": 410, "reflectance_percent": 52}, "interband_ε2": {"0.5 eV": 115, "0.75 eV": 66, "1 eV": 48, "1.25 eV": 38, "1.5 eV": 36, "2 eV": 27, "3 eV": 18, "5 eV": 14}, "plasmonic_quality_−ε1/ε2_at_633_nm": 0.2, "colour_CIELAB": {"L*": 82, "a*": 0, "b*": 5, "C*": 5}, "sunlight_absorbed_by_an_opaque_piece_percent": 35, "daylight_through_a_10_nm_film_percent": 17, "width_of_hyperbolic_range_eV": 0.0, "absorption_of_a_small_sphere_in_water_um2_per_um3": {"400 to 700 nm": 12, "700 to 1350 nm": 3.6}, "mean_interband_ε2_from_800_to_2500_nm": 55}, "structure": {"cell": {"a": 4.469, "b": 13.619, "c": 3.446}, "sites": [["Nb", "2a", 0, 0, 0], ["Nb", "4i", 0, 0.3315, 0], ["Nb", "4j", 0, 0.1601, 0.5], ["Ga", "2c", 0.5, 0, 0.5]], "relaxed_in": "r²SCAN", "starting_structure": "a calculated one from the Alexandria database"}, "ground_state": {"method": "r²SCAN", "program": "dft", "energy_above_hull_meV_per_atom": 38, "magnetic_order": "none"}, "notes_on_the_results": {"notes": ["The free electrons' plasma energy is 4.61 eV (3.8 along a, 4.1 along b and 5.7 along c). The plasmon is given for light polarised along c, where the crystal conducts best. With the transitions between bands, the lowest plasmon lies at 20.90 eV, where that polarisation's ε₁ rises through zero and ε₂, with the free electrons' part, is 0.41.", "For light polarised along c, the ε₂ of the transitions between bands is already over 1 at 0.3 eV, the lowest energy that is looked at, so no onset is given. A clear window, in which it stays under 1 just above the plasmon, is looked for only where the plasmon lies under 5 eV.", "At 633 nm, depending on the polarisation, it reflects 62% along a, 62% along b and 65% along c, a contrast of 3 points.", "The absorption of a small sphere of it in water has no strong, clear peak between 0.5 and 5 eV, but rises to 37 μm² per μm³ by 5 eV. The sphere's plasmon needs ε₁ near −3.5 and a small ε₂.", "From 2.82 eV to 3.69 eV, ε₁ is negative for one polarisation and positive for another, and that is the widest of several such stretches. But to count as hyperbolic it has to be larger in size than ε₂ in both, and no such range is 0.05 eV wide. Within that stretch it comes nearest at 3.02 eV, where ε is 0.88 + 21i along a, 1.2 + 18i along b and −1.1 + 17i along c."]}, "run_times": {"this_property": ["r²SCAN single point with independent-particle optics (6 atoms, 560 k-points, 57 empty bands): 33 min on 4 vCPUs (AMD EPYC)."]}}